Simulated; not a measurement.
{"formula": "Sr3Al2Si2", "space_group": "Immm", "property": "phonon-limited electrical resistivity", "method": {"name": "Harmonic phonons and their coupling to the electrons by linear response in r²SCAN, without spin–orbit coupling, and then the Boltzmann equation, whose result our own script scales to the converged plasma energy", "program": "dft", "known_error": "In our tests it gave 0.35 to 1.6 times the measured resistivities of 37 compounds, and typically 0.85 times."}, "notes": ["The mesh of phonons stands for a supercell 13 Å wide. The electrons' smearing of 0.4 eV, with which the phonons were calculated, can hide a weak charge-density wave. For the sums over the Fermi surface, the phonons and their coupling were interpolated onto a much denser mesh.", "The resistivity that is given without an axis is the inverse of the conductivity's mean over directions, the mean free path is a mean too, and the plasma energy a root mean square.", "In our tests on 20 superconductors, λ in r²SCAN was typically 1.5 times the value inferred from experiment."], "caution": "Some of these results are doubtful; see the notes after them.", "structure": {"cell": {"a": 4.206, "b": 4.85, "c": 19.185}, "sites": [["Sr", "2a", 0, 0, 0], ["Sr", "4j", 0.5, 0, 0.1848], ["Al", "4i", 0, 0, 0.4331], ["Si", "4j", 0.5, 0, 0.3612]], "relaxed_in": "r²SCAN", "starting_structure": "a measured one from the Crystallography Open Database"}, "values": {"resistivity_300K_microohm_cm": 56, "resistivity_by_axis_300K_microohm_cm": {"a": 32, "b": 49, "c": 540}, "resistivity_rise_300K_percent_per_K": 0.37, "resistivity_77K_microohm_cm": 7.9, "resistivity_of_8nm_wire_along_best_of_three_axes_300K_microohm_cm": 49, "current_weighted_mean_free_path_300K_nm": 8.5, "drude_lifetime_300K_fs": 16, "electronic_thermal_conductivity_by_wiedemann_franz_300K_W_per_m_K": 13, "plasma_energy_eV": 2.3, "plasma_energy_by_axis_eV": {"a": 3.0, "b": 2.6, "c": 0.74}, "root_mean_square_fermi_speed_1e6_m_per_s": 0.47, "states_of_both_spins_at_fermi_level_per_eV_per_atom": 0.26, "electron_phonon_coupling_lambda": 0.26, "transport_electron_phonon_coupling": 0.27, "phonon_energy_below_which_half_of_the_transport_coupling_lies_meV": 20, "phonon_energy_below_which_half_of_the_resistivity_at_77K_lies_meV": 15}, "ground_state": {"method": "r²SCAN", "program": "dft", "energy_above_hull_meV_per_atom": 0, "magnetic_order": "none"}, "notes_on_the_results": {"notes": ["In μΩ cm, the resistivity is 1207 times the transport coupling, λ_tr, over the square of the plasma energy in eV, times 0.94 for how fully 300 K excites the phonons, and times 1.01 for the rest: the current favours the states that scatter least, and the bands change within kT of the Fermi level. The rise with temperature and the value at 77 K are by Ziman's formula, which at 77 K lay 10 to 80% above the full Boltzmann equation in our tests.", "The wire is a square one along a, the best of three directions at right angles, whose walls scatter every electron diffusely. Wires in other directions may differ: in our two tests on cubic metals, they gave up to 7% more in NiAl, and about twice as much in ReO₃.", "The mean free path isn't scaled to the converged plasma energy, and its convergence with the mesh for the Fermi surface wasn't checked. With an eighth of the points on the mesh for the Fermi surface, the resistivity comes out 3% higher, and changes by up to 3% along single directions, and the wire's differs by 3%. The full mesh's density of states is within 3% of the converged one. The phonons' own mesh wasn't refined. The phonons were calculated directly at none of the wavevectors that would double the primitive cell, so an instability there could be missed."]}, "run_times": {"this_property": ["r²SCAN single point, 2 runs (7 atoms): 6 s (48 k-points) and 20 s (480 k-points) on 4 vCPUs (AMD EPYC).", "r²SCAN relaxation (7 atoms, 200 k-points, 4 steps): 6 s on 16 vCPUs (AMD EPYC).", "r²SCAN DFPT electron–phonon coupling with its ground state, Boltzmann resistivity and Eliashberg equations (7 atoms, 243 k-points, 9-point q-mesh, 4,608-point fine k- and q-mesh): 29 min on 60 vCPUs (Intel Xeon).", "Together these used 29 vCPU-hours."]}}